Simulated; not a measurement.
{"formula": "BiNbO4", "space_group": "Pnna", "property": "lattice thermal conductivity", "of": {"temperature_K": 600}, "method": {"name": "the phonons' Boltzmann equation with three-phonon, four-phonon and isotope scattering, and wave-like tunnelling between branches, on forces from r²SCAN", "program": "The DFT code, phono3py 4.13 and FourPhonon 1.3, with our own scripts for the force constants", "known_error": "In our test of r²SCAN near 300 K on 7 crystals with such strongly damped phonons, it was typically a factor of 1.4 from the measured value, and mostly too low."}, "notes": ["The conductivity is a mean over directions, for the perfect lattice as it is at 0 K, whether or not that survives to this temperature.", "The force constants were fitted to the forces in 58 randomly displaced supercells, with Born charges found by perturbation theory with r²SCAN.", "The strongest bonds set the cubic forces' share, which says little of a loosely held atom.", "The carriers' medians are weighted by the heat that each mode carries, and that of the free path needn't be the product of the other two. These medians follow whichever modes still carry the heat, so more scattering can raise them.", "Branches are counted from the lowest at each wavevector.", "The phonons' mesh has 243 wavevectors, and a listed mode's share of the heat is that of all its equivalent wavevectors together. The modes nearest Γ also stand for the longer waves that the mesh misses, so their shares, and those of the lowest frequencies, depend on the mesh. The four-phonon rates are sampled at random, so the lifetime and share of a mode that is scattered mostly that way can be far off.", "Tunnelling between branches is in the conductivity, and is left out of the shares of the heat and of the medians. Tunnelling isn't calculated again for any figure in grains, with one isotope or without four-phonon scattering.", "The grains' walls are taken to scatter every phonon.", "Wavevectors q are in the reciprocal axes of the conventional cell.", "The vibrations are calculated without spin–orbit coupling, which can shift them with such heavy atoms.", "The remaining notes are on the crystal's structure and ground state.", "With spin–orbit coupling a gap in r²SCAN is usually too narrow, so it needn't be nearer the real one than the gap without."], "caution": "Some of these results are doubtful; see the notes after them.", "values": {"conductivity_W_per_m_K": 1.7, "conductivity_by_axis_W_per_m_K": {"a": 2.0, "b": 1.7, "c": 1.4}, "isotopically_pure_conductivity_W_per_m_K": 1.7, "conductivity_in_100_nm_grains_W_per_m_K": 1.6, "lattice_thermal_diffusivity_mm2_per_s": 0.61, "isochoric_heat_capacity_MJ_per_m3_K": 2.76, "heat_carriers": {"median_free_path_nm": 2.1, "median_speed_km_per_s": 2.0, "median_lifetime_ps": 1.4, "percent_of_heat_capacity_that_carries_half_the_heat": 4.5}, "frequency_below_which_heat_is_carried_cm-1": {"50%": 71, "90%": 470}, "percent_of_heat_by_frequency_cm-1": {"0 to 100": 58, "100 to 200": 18, "200 to 300": 9, "300 to 400": 4, "400 to 500": 2, "500 to 600": 2, "600 to 700": 3, "over 700": 5}, "percent_of_heat_by_branch": {"1": 12, "2": 19, "3": 6, "4": 5, "5": 6, "6": 1, "7 to 72": 50}, "modes_that_carry_the_most_heat": [{"branch": 2, "at": "q = (1/9, 0, 1/9)", "equivalent_wavevectors": 4, "frequency_cm-1": 23, "speed_km_per_s": 2.1, "lifetime_ps": 21, "percent_of_heat": 2.7}, {"branch": 2, "at": "q = (1/9, 1/3, 0)", "equivalent_wavevectors": 4, "frequency_cm-1": 30, "speed_km_per_s": 3.1, "lifetime_ps": 6.2, "percent_of_heat": 2.3}, {"branch": 4, "at": "q = (1/9, 0, 1/9)", "equivalent_wavevectors": 4, "frequency_cm-1": 42, "speed_km_per_s": 3.9, "lifetime_ps": 4.3, "percent_of_heat": 2.0}, {"branch": 2, "at": "q = (0, 1/3, 1/9)", "equivalent_wavevectors": 4, "frequency_cm-1": 27, "speed_km_per_s": 2.2, "lifetime_ps": 9.6, "percent_of_heat": 1.8}, {"branch": 3, "at": "q = (1/9, 0, 0)", "equivalent_wavevectors": 2, "frequency_cm-1": 30, "speed_km_per_s": 4.4, "lifetime_ps": 6.1, "percent_of_heat": 1.7}, {"branch": 2, "at": "q = (1/9, 1/3, 1/9)", "equivalent_wavevectors": 8, "frequency_cm-1": 36, "speed_km_per_s": 2.4, "lifetime_ps": 4.1, "percent_of_heat": 1.5}, {"branch": 1, "at": "q = (1/9, 1/3, 1/9)", "equivalent_wavevectors": 8, "frequency_cm-1": 28, "speed_km_per_s": 2.0, "lifetime_ps": 5.5, "percent_of_heat": 1.4}, {"branch": 5, "at": "q = (0, 1/3, 0)", "equivalent_wavevectors": 2, "frequency_cm-1": 43, "speed_km_per_s": 4.0, "lifetime_ps": 3.1, "percent_of_heat": 1.3}], "heat_capacity_weighted_anharmonic_linewidth_percent_of_frequency": 7.2, "cubic_forces_at_classical_thermal_displacements_percent_of_harmonic": 20, "four_phonon_percent_of_heat_carrying_phonons_scattering": 21, "tunnelling_percent_of_conductivity": 43}, "structure": {"cell": {"a": 5.709, "b": 11.725, "c": 5.017}, "sites": [["Bi", "4c", 0.25, 0, 0.2183], ["Nb", "4d", 0.6514, 0.25, 0.25], ["O", "8e", 0.0826, 0.0985, 0.914], ["O", "8e", 0.1426, 0.6943, 0.0041]], "relaxed_in": "r²SCAN", "starting_structure": "a measured one from the Crystallography Open Database"}, "ground_state": {"method": "r²SCAN", "program": "dft", "energy_above_hull_meV_per_atom": 0, "magnetic_order": "none"}, "notes_on_the_results": {"notes": ["The conductivity would be 20% higher without four-phonon scattering, and 1% lower in the relaxation-time approximation.", "Our own correction for the longest sound waves, which phono3py's mesh samples poorly, gives 5% of the conductivity.", "At 600 K its phonons are strongly damped. Heat then also shifts their frequencies, which is left out, and can change the value by a third or more.", "A separate calculation of its harmonic spectrum, by frozen waves, found no imaginary mode at its own wavevectors.", "The remaining notes are on the crystal's structure and ground state.", "Without spin–orbit coupling, a wide gap in r²SCAN of an oxide of Bi is typically within about 10% of the measured edge of absorption."]}, "run_times": {"this_property": ["Drawing of randomly displaced supercells: 2 s on 4 vCPUs (Intel Xeon).", "r²SCAN single point, 62 runs: from 8 s (72 atoms, 4 k-points) to 91 s (120 atoms, 6 k-points) on 16 vCPUs, summing to 28 min.", "r²SCAN DFPT permittivity and Born charges with their ground state (24 atoms, 24 k-points, 6×6×6 k-mesh for the field's response in a reduced basis): 5.8 min on 16 vCPUs (AMD EPYC).", "phono3py and FourPhonon, phonon Boltzmann transport with three-phonon scattering and randomly sampled four-phonon processes, after a fit of force constants to given forces (24 atoms, 243 three-phonon q-points): 5.9 min on 16 vCPUs (Intel Xeon).", "Together these used 11 vCPU-hours."]}}